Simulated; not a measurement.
{"formula": "PbAlF5", "space_group": "I4/m", "property": "band gap", "method": {"name": "HSE06, without phonons or spin–orbit coupling, but for the values that name the coupling", "program": "dft", "known_error": "In our tests on ten halides of Tl or Pb, HSE06 without spin–orbit coupling missed the measured gap by 0.3 eV on average, either way."}, "notes": ["HSE06's band edges were sought on its k-mesh, at points where the ground state's bands lie at or near their edges, and where its own levels pointed to a narrower gap. So a place that symmetry doesn't fix is usually taken from those bands, and is only rough.", "The change that spin–orbit coupling makes to the gap is from HSE06 made self-consistent with it.", "HSE06's band edges weren't searched for again with the coupling, so its gap with that may really be narrower.", "In our tests on five halides of Tl or Pb, HSE06's gap with the coupling was 0.4 to 1.0 eV narrower than the measured one.", "Coordinates of k are in the reciprocal axes of the conventional cell."], "caution": "The crystal's structure or ground state is in some doubt; see the notes after the results.", "structure": {"cell": {"a": 14.258, "c": 7.193}, "sites": [["Pb", "8h", 0.0514, 0.2239, 0], ["Pb", "8h", 0.2602, 0.4255, 0], ["Al", "4c", 0, 0.5, 0], ["Al", "4e", 0, 0, 0.252], ["Al", "8h", 0.1807, 0.6633, 0], ["F", "2a", 0, 0, 0], ["F", "2b", 0, 0, 0.5], ["F", "4d", 0, 0.5, 0.25], ["F", "8h", 0.0631, 0.3894, 0], ["F", "8h", 0.1134, 0.5528, 0], ["F", "8h", 0.2331, 0.2533, 0], ["F", "16i", 0.0468, 0.8836, 0.2463], ["F", "16i", 0.1004, 0.7084, 0.1717], ["F", "16i", 0.107, 0.2468, 0.3273]], "relaxed_in": "r²SCAN", "starting_structure": "a calculated one from the Materials Cloud three-dimensional crystals database, as copied in the data set Massive Atomic Diversity"}, "values": {"band_gap_eV": 6.82, "gap_type": "indirect", "valence_top_at": "near k = (0.44, 0.33, 0.41)", "conduction_bottom_at": "Γ", "least_direct_gap_eV": 7.01, "least_direct_gap_at": "Γ", "band_gap_with_spin_orbit_eV": 6.31, "least_direct_gap_with_spin_orbit_eV": 6.46}, "ground_state": {"method": "r²SCAN", "program": "dft", "energy_above_hull_meV_per_atom": 5, "band_gap_eV": 5.86, "band_gap_with_spin_orbit_eV": 5.33, "magnetic_order": "none"}, "notes_on_the_results": {"notes": ["The remaining notes are on the crystal's structure and ground state.", "The ground state's band edges weren't searched for again with spin–orbit coupling, so its gap with that may be too wide."]}, "run_times": {"this_property": ["HSE06 single point with band energies, 2 runs (56 atoms, 3×3×3 k-mesh): 46 s (bands at 1 k-point) and 93 s (bands at 6 k-points) on 32 vCPUs (Intel Xeon).", "HSE06+SOC single point with band energies (56 atoms, 3×3×3 k-mesh, bands at 1 k-point): 15 min on 32 vCPUs (Intel Xeon).", "Together these used 9.3 vCPU-hours."]}}